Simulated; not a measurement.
{"formula": "LaSc3(BO3)4", "space_group": "C2/c", "property": "surface energy and band edges", "of": {"face": "(1 1 -1)", "termination": "3 O, with ScO at 0.55 Å beneath it as cut"}, "method": {"name": "r²SCAN on a slab, with HSE06 for the band edges that are marked so", "program": "dft", "known_error": "In our tests on ten faces, ionisation energies were on average 0.4 eV off in HSE06 and 0.8 in r²SCAN, and up to 1.1 and 1.7 too low (MgO), and seven faces' affinities 0.3 and 0.4 eV off on average, and up to 0.9 and 1.2; the surface energy is untested."}, "notes": ["The band edges are the crystal's own, and leave out the face's states in the gap.", "The cut breaks 7.9 Sc–O (2.08 to 2.13 Å) and 2.6 La–O (2.46 Å) bonds per nm², for the two new faces together.", "The slab is bare and stoichiometric. A learned potential (PET-OMat) chose its cut and starting positions, from which r²SCAN relaxed it, with its middle held. A reconstruction may have been missed.", "The remaining notes are on the crystal's structure and ground state.", "The gap in r²SCAN is typically 20 to 30% too narrow, by our tests."], "structure": {"cell": {"a": 7.732, "b": 9.886, "c": 12.071, "beta": 105.32}, "sites": [["La", "4e", 0, 0.0372, 0.25], ["Sc", "4e", 0, 0.575, 0.25], ["Sc", "8f", 0.0487, 0.2509, 0.5258], ["B", "8f", 0.2014, 0.3056, 0.2258], ["B", "8f", 0.246, 0.025, 0.0002], ["O", "8f", 0.0684, 0.24, 0.1468], ["O", "8f", 0.0994, 0.0922, 0.9334], ["O", "8f", 0.11, 0.4063, 0.9313], ["O", "8f", 0.1634, 0.2717, 0.7061], ["O", "8f", 0.2025, 0.4428, 0.2417], ["O", "8f", 0.245, 0.1145, 0.4935]], "relaxed_in": "r²SCAN", "starting_structure": "a measured one from the Crystallography Open Database", "slab": {"atoms": 120, "thickness_A": 17.5, "surface_cell": {"a": 6.28, "b": 12.5, "gamma": 77.1}}}, "values": {"surface_energy_J_per_m2": 0.89, "ionisation_energy_eV": 6.95, "electron_affinity_eV": 1.96, "ionisation_energy_hse06_eV": 7.77, "electron_affinity_hse06_eV": 1.33, "gap_at_face_eV": 4.39, "filled_surface_states_above_valence_top_eV": 0.48, "empty_surface_states_below_conduction_bottom_eV": 0.11, "tensile_surface_stress_averaged_over_directions_N_per_m": 1.3, "outer_atoms_move_out_from_slab_middle_A": {"O": {"least": -0.15, "greatest": 0.0}}}, "ground_state": {"method": "r²SCAN", "program": "dft", "energy_above_hull_meV_per_atom": 0, "magnetic_order": "none"}, "notes_on_the_results": {"notes": ["Another cut of this face gives 0.88 J/m².", "The remaining notes are on the crystal's structure and ground state.", "The crystal's relaxation began in space group Cc with 40 atoms in the primitive cell, and ended within 0.03 Å of the higher symmetry of space group C2/c."]}, "run_times": {"this_property": ["The learned potential PET-OMat, first guess at the structure, which DFT may not use (40 atoms): 13 s on 4 vCPUs (Intel Xeon).", "The learned potential PET-OMat, screening and relaxations of candidate slabs, 4 runs: from 15 s (at most 128 atoms) to 24 min (at most 128 atoms, 13 faces) on 16 vCPUs (AMD EPYC), summing to 34 min.", "r²SCAN relaxation in a fixed cell, 8 runs (cell with vacuum): from 32 s (40 atoms, 9 k-points, 6 steps) to 3.1 min (240 atoms, 2 k-points, 9 steps) on 16 vCPUs (Intel Xeon), summing to 14 min.", "r²SCAN single point, 15 runs: from 7 s (40 atoms, 48 k-points) to 2.9 min (160 atoms, 6 k-points, cell with vacuum) on 16 vCPUs, summing to 13 min.", "r²SCAN single point (40 atoms, 4 k-points, cell with vacuum): 29 s on 4 vCPUs (Intel Xeon).", "r²SCAN single point with band energies, 4 runs (cell with vacuum): from 37 s (80 atoms, 16 k-points, bands at 20 k-points) to 14 min (240 atoms, 6 k-points, bands at 12 k-points) on 16 vCPUs, summing to 19 min.", "r²SCAN single point with band energies, 2 runs (40 atoms, bands at 1 k-point): 21 s (18 k-points) and 26 s (12 k-points) on 4 vCPUs (Intel Xeon).", "HSE06 single point with band energies (40 atoms, 12 k-points, bands at 1 k-point): 59 s on 16 vCPUs (Intel Xeon).", "HSE06 single point, 4 runs (cell with vacuum): from 49 s (40 atoms, 4 k-points) to 1.9 min (160 atoms, 2 k-points) on 16 vCPUs, summing to 4.7 min.", "Together these used 23 vCPU-hours.", "These runs were for 4 cuts of its faces together."]}}